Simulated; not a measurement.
{"formula": "MgCd2Se2S", "space_group": "Cmc2_1", "property": "point defect", "of": {"defect": "S on Se's site"}, "method": {"name": "HSE06 supercell at one k-point, with the atoms held where r²SCAN+rVV10 left them after a search in PBEsol, and corrected for its size", "program": "VASP 6.6.1, with our DFT code for the band gap and the permittivities, and pydefect 0.10.1 for the correction"}, "notes": ["Charges from +2 to −2 were calculated, in a supercell of 48 atoms whose images lie 10.0 Å apart. There, at one mean-value k-point, away from Γ, VASP relaxed 17 defect structures with PBEsol, and then, with r²SCAN+rVV10, the best at each charge that the defect held. A relaxation stops, often at its first step in the second functional, once it is predicted to gain under 4 meV more in the first or 8 meV in the second, and that gain is counted. One that runs out of steps may have up to 50 meV left. The size correction (after Kumagai and Oba) uses a static permittivity of 8.1 to 8.7 by axis.", "VASP then ran HSE06 on one of the defect's structures and on the perfect cell, with the atoms held. Those are the states that were stable in r²SCAN or might become so, and the hybrid hasn't tested any other charge. The valence-band top is the perfect cell's highest level, moved by r²SCAN's step from its k-point to the true top, and the gap of 2.5 eV is HSE06's by our DFT code.", "An electron that might trap itself beside it wasn't sought. Only the nearest neighbours are listed, so longer bonds may be left out.", "The remaining notes are on the crystal's structure and ground state.", "The gap in r²SCAN+rVV10 is typically 20 to 30% too narrow, by our tests."], "caution": "Some of these results are doubtful; see the notes after them.", "structure": {"cell": {"a": 12.679, "b": 7.286, "c": 6.844}, "sites": [["Mg", "4a", 0, 0.153, 0], ["Cd", "8b", 0.1608, 0.3266, 0.4818], ["Se", "8b", 0.1607, 0.327, 0.869], ["S", "4a", 0, 0.1538, 0.3571]], "relaxed_in": "r²SCAN+rVV10", "starting_structure": "a calculated one from the Alexandria database"}, "values": {"host_band_gap_eV": 2.46, "stable_charges": [0], "transition_levels": []}, "ground_state": {"method": "r²SCAN+rVV10", "program": "our DFT code", "energy_above_hull_meV_per_atom": 42, "magnetic_order": "none"}, "notes_on_the_results": {"notes": ["The defect is neutral at every Fermi level, with no level found in the gap. No positive state was found to be stable in the gap. No negative state was found to be stable in the gap.", "Counting from the valence-band top, the study from r²SCAN+rVV10's energies, in the same gap, has no level in the gap.", "At a charge of 0, it has 1 Mg at 2.45 Å and 3 Cd at 2.56 Å, where Se had 1 Mg at 2.56 Å and 3 Cd at 2.64 Å.", "HSE06 often makes so wide a gap too narrow, by a few tenths of an eV or, in the widest, by over 2 eV, so levels may lie further from one edge or both than is given, and one just inside the true gap may be missed."], "on_the_method": {"known_error": "This sort of defect wasn't checked systematically, but donors' levels deeper than 0.1 eV were 0.3 eV from measured ones on average, and anion vacancies' 0.5 eV."}}, "run_times": {"this_property": ["Our DFT code, r²SCAN single point, 2 runs (12 atoms): 14 s (36 k-points) and 30 s (120 k-points) on 4 vCPUs (AMD EPYC).", "Our DFT code, r²SCAN single point with band energies, 2 runs (12 atoms, 36 k-points): 13 s (bands at 4 k-points) and 38 s (bands at 55 k-points) on 4 vCPUs (AMD EPYC).", "Our DFT code, HSE06 single point with band energies (12 atoms, 36 k-points, bands at 1 k-point): 86 s on 16 vCPUs (AMD EPYC).", "Our DFT code, r²SCAN single point with band energies (12 atoms, 64 k-points, bands at 4 k-points): 12 s on 4 vCPUs (AMD EPYC 9R45).", "Our DFT code, r²SCAN DFPT Γ-point phonons, permittivity and Born charges with their ground state (12 atoms, 60 k-points, 5×5×5 k-mesh for the density and further k-points of its own for the field's response): 7.2 min on 4 vCPUs (Intel Xeon 6975P-C).", "pydefect, finite-size charge corrections, 17 runs: 2 to 5 s each on 4 vCPUs (AMD EPYC), summing to 41 s.", "Its runs, timed or not, include those on the perfect crystal, and the semilocal search for the defect's structures."]}}